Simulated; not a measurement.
{"formula": "InGaHfF6", "space_group": "C2", "property": "surface energy and band edges", "of": {"face": "(1 1 1)", "terminations": ["half a plane of F, with F at 0.22 Å and Ga at 0.64 Å beneath it as cut", "half a plane of F, with F at 0.92 Å and HfF2 at 1.78 Å beneath it as cut"]}, "method": {"name": "r²SCAN on a slab", "program": "dft"}, "notes": ["The cut leaves half of one plane on each side, and a face that ends in a whole plane can have very different values.", "The cut breaks 2.1 In–F (2.63 Å), 1.1 Ga–F (2.23 Å) and 1.1 Hf–F (2.03 Å) bonds per nm², besides 2.1 Ga–F (2.62 Å) contacts, for the two new faces together.", "The slab's two sides differ, so its energy and stress are their means, and any pair of numbers is in the order of the terminations.", "The slab is bare and stoichiometric. A learned potential (PET-OMat) chose its cut.", "The values leave out spin–orbit coupling.", "The remaining notes are on the crystal's structure and ground state.", "The gap of a halide in r²SCAN is typically 25 to 35% too narrow, by our tests."], "caution": "Some of these results are doubtful; see the notes after them.", "structure": {"cell": {"a": 6.009, "b": 11.808, "c": 5.027, "beta": 87.19}, "sites": [["In", "2a", 0, 0, 0], ["Ga", "2b", 0, 0.348, 0.5], ["Hf", "2b", 0, 0.6941, 0.5], ["F", "4c", 0.1229, 0.5785, 0.2514], ["F", "4c", 0.1261, 0.8201, 0.2625], ["F", "4c", 0.2034, 0.2063, 0.3262]], "relaxed_in": "r²SCAN", "starting_structure": "a calculated one from the Alexandria database", "slab": {"atoms": 90, "thickness_A": 18.7, "surface_cell": {"a": 7.64, "b": 12.83, "gamma": 76.0}}}, "values": {"mean_surface_energy_J_per_m2": null, "ionisation_energy_eV": null, "electron_affinity_eV": null}, "ground_state": {"method": "r²SCAN", "program": "dft", "energy_above_hull_meV_per_atom": 167, "magnetic_order": "none"}, "notes_on_the_results": {"notes": ["As cut, the slab has an electric field inside, from a polar cut or from charge that passes between its sides, and it wasn't relaxed. Another termination of this face needn't have one. Such a field tilts a slab's levels, and makes its energy depend on its thickness. So its figures are unreliable, and none is given as a value.", "The remaining notes are on the crystal's structure and ground state.", "The crystal's relaxation moved far from the starting structure."], "on_the_method": {"known_error": "None applies, since it gives no value."}}, "run_times": {"this_property": ["The learned potential PET-OMat, first guess at the structure, which DFT may not use (9 atoms): 10 s on 4 vCPUs (AMD EPYC).", "The learned potential PET-OMat, screening and relaxations of candidate slabs, 6 runs (at most 128 atoms): from 83 s (1 face) to 8.0 min (14 faces) on 16 vCPUs, summing to 21 min.", "r²SCAN single point, 16 runs: from 16 s (45 atoms, 9 k-points, cell with vacuum) to 13 min (90 atoms, 35 k-points, cell with vacuum) on 16 vCPUs, summing to 27 min.", "r²SCAN single point, 7 runs: from 14 s (9 atoms, 64 k-points) to 43 s (18 atoms, 42 k-points) on 4 vCPUs, summing to 2.5 min.", "r²SCAN relaxation in a fixed cell, 4 runs (cell with vacuum): from 31 s (45 atoms, 4 k-points, 10 steps) to 2.8 min (63 atoms, 4 k-points, 37 steps) on 16 vCPUs, summing to 5.5 min.", "r²SCAN single point with band energies (63 atoms, 9 k-points, bands at 20 k-points, cell with vacuum): 3.1 min on 16 vCPUs (Intel Xeon).", "r²SCAN single point with band energies, 2 runs (9 atoms, bands at 1 k-point): 8 s (36 k-points) and 9 s (45 k-points) on 4 vCPUs (AMD EPYC).", "HSE06 single point with band energies (9 atoms, 36 k-points, bands at 3 k-points): 12 s on 16 vCPUs (AMD EPYC).", "Together these used 15 vCPU-hours.", "These runs were for 9 cuts of its faces together."]}}